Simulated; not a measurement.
{"formula": "CdGeP2", "space_group": "I-42d", "property": "the electronic permittivity and Born charges in a chosen functional, on the same structure", "method": {"name": "the electrons' response, starting from the crystal as relaxed in r²SCAN", "program": "our DFT code", "settings": {"functional": "r2scan"}, "run_in": "r²SCAN", "as_run": ["Our DFT code calculated the response to a field by perturbation theory in r²SCAN, on the structure from r²SCAN."], "by_quantity": ["birefringence: r²SCAN, on the structure from r²SCAN, of the electrons alone, at long wavelengths; in size", "electronic permittivity: r²SCAN, on the structure from r²SCAN", "refractive index: r²SCAN, on the structure from r²SCAN, of the electrons alone, at long wavelengths"], "in_general": "Perturbation theory in the chosen functional, with no U, gives the electrons' response to a uniform field, with local fields and exchange and correlation. The structure and magnetic order stay the ground state's, so a difference between functionals is the electrons' alone. Against about 20 crystals' measurements, the mean permittivity in PBEsol was typically 10% high, in r²SCAN 4% high and in HSE06 2% off, more at narrow gaps. Our DFT code, or in a repeat VASP, gives the permittivity and the Born charges, and our own scripts impose the crystal's symmetry and the charges' sum rule, and take square roots for the indices."}, "notes": ["Our DFT code calculated the response to a field by perturbation theory in r²SCAN, on the structure from r²SCAN."], "values": {"electronic_permittivity_in_r²SCAN": 10.84, "refractive_index_in_r²SCAN": 3.292, "birefringence_in_r²SCAN": 0.025}, "structure": {"cell": {"a": 5.76, "c": 10.828}, "sites": [["Cd", "4a", 0, 0, 0], ["Ge", "4b", 0, 0, 0.5], ["P", "8d", 0.2834, 0.25, 0.125]], "relaxed_in": "r²SCAN", "starting_structure": "a measured one from the Crystallography Open Database"}, "notes_on_the_results": {"notes": ["Electronic permittivity ε∞, with the ions held: 10.78 in the plane of a and b and 10.94 along c, with a mean of 10.84. Well below the gap and above the vibrations, the mean gives a refractive index of 3.292, and the birefringence is 0.025, with the higher index for a field along c.", "Born charges in e, as means over directions: Cd +2.01 (principal values +1.72, +2.15 and +2.15), Ge +2.28, P −2.14 (principal values −2.35, −2.11 and −1.97)."]}, "run_times": {"this_calculation": ["Our DFT code, r²SCAN single point (8 atoms, 147 k-points): 14 s on 4 vCPUs (Intel Xeon).", "Our DFT code, r²SCAN DFPT permittivity and Born charges with their ground state, 2 runs (8 atoms): 2.7 min (147 k-points, 256-point k-mesh for the field's response in a reduced basis) and 15 min (600 k-points, 1,152-point non-uniform k-mesh for the field's response in a reduced basis) on 16 vCPUs (Intel Xeon).", "Together these used 4.8 vCPU-hours."]}}